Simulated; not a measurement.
{"formula": "Ag2Zr(PO4)2", "space_group": "P-3", "property": "relaxed structure and formation energy", "method": {"name": "r²SCAN", "program": "dft", "known_error": "On oxides and halides in our tests, it missed measured formation enthalpies by 0.07 eV per atom and volumes by 1% on average. Its competing phases and elements may have used any of our builds. Put on one zero, their energies agreed within 0.13 meV per atom in nine of ten, but about one magnetic run in fifty ended in another state."}, "notes": ["A learned potential took the relaxation's first steps, and DFT finished it. No distortion of lower symmetry was looked for, except any that an order of spins or orbitals brings, so the crystal may be unstable against one.", "The hull is built from a list of measured and predicted phases of these elements, in the same method. Most of those were relaxed by a learned potential and then loosely by DFT, which in a few left the potential's cell as it was.", "In our tests the cohesive energies of 22 transition metals missed by 0.4 eV per atom on average, and a compound carries its elements' errors in proportion.", "A label such as O1 counts that element's sites, in the structure's order.", "The formation energy is relative to fcc Ag, ω-Zr (lower in r²SCAN than its usual form), black P (measured enthalpies usually start from red P or else from white P, which lies higher) and O₂ molecules.", "Our list of phases has no other structure of this formula, so none was compared.", "r²SCAN puts Cu's and Ag's filled d levels too high, so such a compound's gap is typically 0.8 to 1.5 eV too narrow, and can close."], "structure": {"cell": {"a": 5.044, "c": 8.418}, "sites": [["Ag", "2d", "1/3", "2/3", 0.3471], ["Zr", "1a", 0, 0, 0], ["P", "2d", "1/3", "2/3", 0.7886], ["O", "2d", "1/3", "2/3", 0.6105], ["O", "6g", 0.0654, 0.3631, 0.8544]], "relaxed_in": "r²SCAN", "before_relaxation": {"source": "a calculated one, made by putting other elements into a structure from the Materials Project or the Crystallography Open Database and relaxing it with the learned potential PET-OMat", "space_group": "P-3", "cell": {"a": 5.14, "c": 8.424}, "sites": [["Ag", "2d", "1/3", "2/3", 0.3449], ["Zr", "1a", 0, 0, 0], ["P", "2d", "1/3", "2/3", 0.7881], ["O", "2d", "1/3", "2/3", 0.6087], ["O", "6g", 0.0739, 0.3623, 0.8545]]}}, "values": {"formation_energy_eV_per_atom": -2.233, "energy_above_hull_meV_per_atom": 51, "cohesive_energy_eV_per_atom": 5.38, "band_gap_eV": 3.43, "gap_is_direct": false, "least_direct_gap_eV": 3.53, "density_g_per_cm3": 4.45, "volume_Å3_per_atom": 14.27, "magnetic_order": "none", "dimensions_of_bonding": 3, "is_polar": false, "nearest_neighbours_Å": {"P–O": 1.5, "Zr–O": 2.09, "Ag–O": 2.22}, "neighbours": {"Ag": "7 O (1 at 2.22, 3 at 2.58 and 3 at 2.93 Å)", "Zr": "6 O at 2.09 Å [ZrO₆ octahedron]", "P": "4 O (1 at 1.50 and 3 at 1.55 Å)", "O1": "1 P at 1.50 Å and 4 Ag (1 at 2.22 and 3 at 2.93 Å)", "O2": "1 P at 1.55 Å, 1 Zr at 2.09 Å (P–O–Zr 139°) and 1 Ag at 2.58 Å"}, "shortest_distances_of_other_pairs_Å": {"Ag–P": 3.13, "Ag–Ag": 3.89}, "lowest_mixture_of_other_formulas": [{"formula": "AgZr2(PO4)3", "space_group": "R-3c", "share_of_atoms": 0.692, "formation_energy_eV_per_atom": -2.75, "structure_is_by_analogy": true}, {"formula": "Ag3PO4", "space_group": "C2/c", "share_of_atoms": 0.308, "formation_energy_eV_per_atom": -1.234, "structure_is_by_analogy": true}], "energy_above_that_mixture_meV_per_atom": 51}, "notes_on_the_results": {"notes": ["Through its 7 O, Ag shares edges with 3 Ag and 3 P, and corners with 6 Ag, 3 Zr and 1 P. Through its 6 O, Zr shares corners with 6 Ag and 6 P. Through its 4 O, P shares edges with 3 Ag, and corners with 1 Ag and 3 Zr.", "The Ag₃PO₄ in the mixture lies 12 meV per atom below a measured form, which is in space group P-43n (COD 1007043).", "No moments survive from a start with parallel spins.", "The band gap is indirect, from M to Γ. The least direct gap lies at Γ."]}, "run_times": {"relaxation_and_ground_state": ["The learned potential PET-MAD, first guess at the structure, which DFT may not use (13 atoms): 10 s on 4 vCPUs (Intel Xeon).", "r²SCAN single point (13 atoms, 75 k-points, spin-polarised): 15 s on 4 vCPUs (AMD EPYC).", "r²SCAN relaxation (13 atoms, 75 k-points, 7 steps): 17 s on 4 vCPUs (AMD EPYC).", "r²SCAN relaxation (13 atoms, 243 k-points, 2 steps): 8 s on 16 vCPUs (AMD EPYC).", "r²SCAN single point with band energies, 2 runs (13 atoms, 75 k-points): 9 s (bands at 35 k-points) and 15 s (bands at 73 k-points) on 4 vCPUs (AMD EPYC).", "Together these used 6.5 vCPU-minutes."]}}